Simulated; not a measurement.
{"formula": "CaTi4O9", "space_group": "P4/n", "property": "Seebeck coefficient against doping and temperature", "of": {"carriers": "holes"}, "method": {"name": "Boltzmann equation at a constant relaxation time, on HSE06's bands with spin–orbit coupling, as our own script fitted them to its levels and r²SCAN's", "program": "The DFT code and BoltzTraP2 26.3.1", "known_error": "In our only tests with gaps over 1 eV in r²SCAN, on three oxides and TiCoSb, whose gaps reach 2.2 eV, it fell short of all 14 measured coefficients, typically by a third. Our checks add no k-points between the lines that a note describes, so a value can occasionally be off by several times what they show, above all where many bands cross near an edge, as in a supercell."}, "notes": ["Each mass is that of one parabolic band with as many holes and the same conductivity or Seebeck coefficient.", "The values without an axis are for grains of all orientations side by side.", "While one sign of carrier conducts, the coefficient depends on how the relaxation time changes with energy, and not on its length. The second set of values has scattering in proportion to the density of states, which in doped crystals missed measurements by more, nearly always falling short, and sometimes had the wrong sign.", "Doping only moves the Fermi level in the static crystal's bands, which is crude at 10²¹ per cm³. Phonon drag and polarons are left out, and whether the crystal can be so doped or so heated isn't calculated.", "The remaining notes are on the crystal's structure and ground state.", "In a wide-gap oxide of Ti, V, Nb, Ta, Mo or W, the gap in r²SCAN is typically 0 to 15% below the measured edge of absorption, by our tests."], "caution": "Some of these results are doubtful; see the notes after them.", "structure": {"origin_choice": 2, "cell": {"a": 8.44, "c": 4.784}, "sites": [["Ca", "2c", 0.25, 0.25, 0.3318], ["Ti", "8g", 0.0384, 0.657, 0.1445], ["O", "2a", 0.25, 0.75, 0], ["O", "8g", -0.0028, 0.3235, 0.515], ["O", "8g", 0.0434, 0.1452, 0.0067]], "relaxed_in": "r²SCAN", "starting_structure": "a calculated one from the Materials Project"}, "values": {"net_doping_per_cm3": [1e+18, 1e+19, 1e+20, 1e+21], "seebeck_coefficient_microvolt_per_K": {"300 K": [766, 568, 370, 178], "600 K": [821, 623, 424, 225], "900 K": [843, 645, 446, 246]}, "seebeck_coefficient_with_scattering_by_density_of_states_microvolt_per_K": {"300 K": [724, 525, 329, 146], "600 K": [795, 597, 399, 203], "900 K": [828, 629, 431, 232]}, "seebeck_coefficient_by_axis_microvolt_per_K": {"a": {"300 K": [763, 565, 367, 174], "600 K": [814, 615, 417, 217], "900 K": [834, 636, 437, 236]}, "c": {"300 K": [851, 653, 456, 266], "600 K": [912, 713, 514, 312], "900 K": [915, 717, 518, 316]}}, "conductivity_over_relaxation_time_1e18_per_ohm_m_s": {"300 K": [0.0064, 0.064, 0.63, 6.2], "600 K": [0.0051, 0.051, 0.51, 4.9], "900 K": [0.004, 0.04, 0.4, 3.9]}, "conductivity_over_relaxation_time_by_axis_1e18_per_ohm_m_s": {"a": {"300 K": [0.0092, 0.092, 0.92, 8.8], "600 K": [0.0071, 0.071, 0.71, 6.7], "900 K": [0.0054, 0.054, 0.54, 5.1]}, "c": {"300 K": [0.00068, 0.0068, 0.069, 0.79], "600 K": [0.0012, 0.012, 0.12, 1.3], "900 K": [0.0014, 0.014, 0.14, 1.4]}}, "fermi_level_below_the_valence_band_top_eV": {"300 K": [-0.17, -0.11, -0.05, 0.02], "600 K": [-0.39, -0.27, -0.15, -0.02], "900 K": [-0.63, -0.45, -0.27, -0.09]}, "conductivity_mass_in_electron_masses": {"300 K": [4.4, 4.4, 4.4, 4.6], "600 K": [5.5, 5.5, 5.5, 5.8], "900 K": [7.0, 7.0, 7.0, 7.3]}, "seebeck_mass_in_electron_masses": {"300 K": [8.3, 8.3, 8.2, 7.9], "600 K": [6.3, 6.3, 6.3, 6.0], "900 K": [5.0, 5.0, 5.0, 4.7]}, "highest_power_factor_over_relaxation_time_1e10_W_per_m_K2_s": {"300 K": 19, "600 K": 25, "900 K": 23}, "doping_at_that_power_factor_per_cm3": {"300 K": 1e+21, "600 K": 1e+21, "900 K": 1e+21}, "seebeck_coefficient_at_that_power_factor_microvolt_per_K": {"300 K": 178, "600 K": 225, "900 K": 246}, "gap_of_these_bands_eV": 4.34}, "ground_state": {"method": "r²SCAN", "program": "dft", "energy_above_hull_meV_per_atom": 114, "magnetic_order": "none"}, "notes_on_the_results": {"notes": ["The bands are r²SCAN's, corrected by a fit to HSE06's own levels at 36 k-points. Near the edges the fit misses a point that is left out of it by about 1 meV, on average.", "The bands have a gap of 4.34 eV, against a gap of 3.02 eV in r²SCAN with spin–orbit coupling.", "Within 0.3 eV of their top, the valence bands have maxima at Z (one valley), at Z (one valley, 0.02 eV lower), at R (2 valleys, 0.09 eV lower) and at a point near k = (0.04, 0.29, 0.5) (one valley, 0.14 eV lower). Here k is in the reciprocal axes of the conventional cell. Valleys with a barrier of under 15 meV between them count as one. Where two bands cross, the interpolation can make the crossing look like a valley.", "The sums count the calculated bands' states within 1.2 eV of the band edges, with BoltzTraP2's limit on the Fermi function's argument (fd._FD_XMAX) set to 60. For the second set, our script finds the mean squared velocity at each energy in bins of 0.005 meV, on up to eight randomly shifted k-meshes.", "BoltzTraP2 interpolated the bands from 432 k-points that symmetry leaves distinct, and misses further points near the edges by about 1 meV. The crystal's lattice planes lie up to 8.4 Å apart, so each k-point near a band edge was put on a line of 16 across the zone, at right angles to those planes. As a check, the sums were repeated with lines of half as many, with other random shifts. That changes the given tables of Seebeck coefficients and conductivities by 4% or less, with a coefficient's size taken as at least 86 μV/K and at most 500.", "The highest power factor is sought among the dopings of 10¹⁷ to 10²¹ per cm³ that give the coefficient the carriers' own sign, and leave the Fermi level within 0.5 eV of the gap. At 300, 600 and 900 K it is still rising at one of those limits.", "The remaining notes are on the crystal's structure and ground state.", "Another structure of this formula, one built by analogy in space group Pmmn, lies 83 meV per atom below the crystal."]}, "run_times": {"this_property": ["r²SCAN+SOC single point with band energies, 4 runs (28 atoms, 24 k-points): from 10 s (bands at 6 k-points) to 40 s (bands at 46 k-points) on 16 vCPUs, summing to 2.1 min.", "Gaussian-process model of a hybrid's correction to the bands, 3 runs: 2 s each on 4 vCPUs (AMD EPYC), summing to 6 s.", "HSE06+SOC single point with band energies, 4 runs (28 atoms, 12 k-points, light settings): from 53 s (bands at 6 k-points) to 2.1 min (bands at 9 k-points) on 32 vCPUs, summing to 6.2 min.", "r²SCAN+SOC single point with band energies, 6 runs (28 atoms, 24 k-points): from 1.9 min to 5.0 min (both of those: bands at 57 k-points) on 16 vCPUs (Intel Xeon), summing to 15 min.", "BoltzTraP2, band interpolation and Boltzmann transport, 2 runs (28 atoms, 22 bands): 27 s (152 irreducible k-points) and 33 s (432 irreducible k-points) on 4 vCPUs (Intel Xeon).", "BoltzTraP2, band interpolation and search for valleys (28 atoms, 22 bands, 94 irreducible k-points): 4 s on 4 vCPUs (Intel Xeon).", "Together these used 8.0 vCPU-hours."]}}